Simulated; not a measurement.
{"series": "The resistance of the Σ19 (331)[1-10] symmetric tilt boundary in cubic conductors", "what_changes": "the conductor, and with it any crystal structure and the boundary's lowest form, such as which element lies on its plane", "about": "These values are gathered from the members' own records, and the series may have further members that aren't given here. A pair of members is compared in the methods that have both. The methods disagree on it if two put it in opposite orders, each by more than any stated margin, and it's otherwise too close to tell if one is within that margin. Signs are counted likewise. A percentage is null where the mean size is within the margin. Agreement between methods doesn't show that they're right.", "quantities": [{"quantity": "the specific resistance at 300 K, in fΩ m²", "methods_and_checks": [{"for": ["Cu (fcc)", "Ag (fcc)", "Al (fcc)", "Nb (bcc)", "Rh (fcc)"], "about": "Landauer transmission from plane-wave DFT, in r²SCAN, PBEsol and LAK (the meta-GGA of Lebeda, Aschebrock and Kümmel), across one flat, ordered boundary that r²SCAN relaxed from potentials' proposals. The resistance leaves out the perfect crystals' ballistic one. This method missed its lab check. As a share of what measured polycrystals show for each boundary crossed, which is itself uncertain by up to twofold, the median resistance of clean coincidence boundaries was about 90% in Al, 20% in Cu and 20% in Ni. Against less certain measurements it was about 50% in Au and 80% in Mo. Aluminium's coherent twin resisted 9 times as much as in its one measurement, in each of two programs. Earlier studies by this method missed too, as real boundaries in bulk metals resisted more than the calculated ones."}, {"for": ["Al3Sc (L12)", "CoSi2 (fluorite)", "NiAl (CsCl type)", "NiSi2 (fluorite)", "RhAl (CsCl type)", "RuAl (CsCl type)", "TiC (rock salt)", "ZrN (rock salt)"], "about": "Landauer transmission from plane-wave DFT, in r²SCAN, PBEsol and LAK (the meta-GGA of Lebeda, Aschebrock and Kümmel), across one flat, ordered boundary that r²SCAN relaxed from potentials' proposals. The resistance leaves out the perfect crystals' ballistic one. We found no usable measurement of the resistance of a boundary or fault in such a compound. On elemental metals' clean boundaries this method missed its lab check, as in earlier studies, since real polycrystals resisted up to several times as much."}, {"for": ["Au (fcc)", "Ir (fcc)", "Ta (bcc)", "W (bcc)"], "about": "Landauer transmission from plane-wave DFT, in r²SCAN, PBEsol, LAK (the meta-GGA of Lebeda, Aschebrock and Kümmel) and PBEsol+SOC (with spin–orbit coupling), across one flat, ordered boundary that r²SCAN relaxed from potentials' proposals. The resistance leaves out the perfect crystals' ballistic one. This method missed its lab check. As a share of what measured polycrystals show for each boundary crossed, which is itself uncertain by up to twofold, the median resistance of clean coincidence boundaries was about 90% in Al, 20% in Cu and 20% in Ni. Against less certain measurements it was about 50% in Au and 80% in Mo. Aluminium's coherent twin resisted 9 times as much as in its one measurement, in each of two programs. Earlier studies by this method missed too, as real boundaries in bulk metals resisted more than the calculated ones."}, {"for": ["Co (fcc)", "Ni (fcc)"], "about": "The resistance leaves out the perfect crystals' ballistic one. In a magnet each spin's resistance is found alone, and the two are combined in parallel. This method missed its lab check. As a share of what measured polycrystals show for each boundary crossed, which is itself uncertain by up to twofold, the median resistance of clean coincidence boundaries was about 90% in Al, 20% in Cu and 20% in Ni. Against less certain measurements it was about 50% in Au and 80% in Mo. Aluminium's coherent twin resisted 9 times as much as in its one measurement, in each of two programs. Earlier studies by this method missed too, as real boundaries in bulk metals resisted more than the calculated ones."}, {"for": ["CoAl (CsCl type)"], "about": "The resistance leaves out the perfect crystals' ballistic one. We found no usable measurement of the resistance of a boundary or fault in such a compound. On elemental metals' clean boundaries this method missed its lab check, as in earlier studies, since real polycrystals resisted up to several times as much."}, {"for": ["HfN (rock salt)", "IrAl (CsCl type)", "TaC (rock salt)"], "about": "Landauer transmission from plane-wave DFT, in r²SCAN, PBEsol, LAK (the meta-GGA of Lebeda, Aschebrock and Kümmel) and PBEsol+SOC (with spin–orbit coupling), across one flat, ordered boundary that r²SCAN relaxed from potentials' proposals. The resistance leaves out the perfect crystals' ballistic one. We found no usable measurement of the resistance of a boundary or fault in such a compound. On elemental metals' clean boundaries this method missed its lab check, as in earlier studies, since real polycrystals resisted up to several times as much."}, {"for": ["Pd (fcc)", "V (bcc)"], "about": "The resistance leaves out the perfect crystals' ballistic one. This method missed its lab check. As a share of what measured polycrystals show for each boundary crossed, which is itself uncertain by up to twofold, the median resistance of clean coincidence boundaries was about 90% in Al, 20% in Cu and 20% in Ni. Against less certain measurements it was about 50% in Au and 80% in Mo. Aluminium's coherent twin resisted 9 times as much as in its one measurement, in each of two programs. Earlier studies by this method missed too, as real boundaries in bulk metals resisted more than the calculated ones."}, {"for": ["Pt (fcc)"], "about": "The resistance leaves out the perfect crystals' ballistic one. This method missed its lab check. As a share of what measured polycrystals show for each boundary crossed, which is itself uncertain by up to twofold, the median resistance of clean coincidence boundaries was about 90% in Al, 20% in Cu and 20% in Ni. Against less certain measurements it was about 50% in Au and 80% in Mo. Aluminium's coherent twin resisted 9 times as much as in its one measurement, in each of two programs. Earlier studies by this method missed too, as real boundaries in bulk metals resisted more than the calculated ones."}, {"for": ["TiN (rock salt)"], "about": "Landauer transmission from plane-wave DFT, in r²SCAN, PBEsol and LDA, across one flat, ordered boundary that r²SCAN relaxed from potentials' proposals. The resistance leaves out the perfect crystals' ballistic one. We found no usable measurement of the resistance of a boundary or fault in such a compound. On elemental metals' clean boundaries this method missed its lab check, as in earlier studies, since real polycrystals resisted up to several times as much."}], "members": [{"member": "Cu (fcc)", "r²SCAN": 0.256, "PBEsol": 0.253, "LAK": 0.265}, {"member": "Ag (fcc)", "r²SCAN": 0.236, "PBEsol": 0.257, "LAK": 0.226}, {"member": "Al (fcc)", "r²SCAN": 0.375, "PBEsol": 0.339, "LAK": 0.384}, {"member": "Al3Sc (L12)", "r²SCAN": 1.67, "PBEsol": 1.65, "LAK": 1.7}, {"member": "Au (fcc)", "r²SCAN": 0.31, "PBEsol": 0.336, "LAK": 0.288, "PBEsol+SOC": 0.369}, {"member": "Co (fcc)"}, {"member": "CoAl (CsCl type)"}, {"member": "CoSi2 (fluorite)", "r²SCAN": 1.14, "PBEsol": 1.12, "LAK": 1.15}, {"member": "HfN (rock salt)", "note": "In the transmission's longer slab r²SCAN leaves a force of 0.17 eV/Å on a relaxed atom.", "r²SCAN": 1.24, "PBEsol": 1.21, "LAK": 1.25, "PBEsol+SOC": 1.23}, {"member": "Ir (fcc)", "r²SCAN": 0.656, "PBEsol": 0.639, "LAK": 0.697, "PBEsol+SOC": 0.687}, {"member": "IrAl (CsCl type)", "note": "In r²SCAN, PBEsol, LAK and PBEsol+SOC: a crystal's potential in the slab strays from its bulk's by over 0.15 eV somewhere, so the slab may be too short. In the transmission's longer slab r²SCAN leaves a force of 0.19 eV/Å on a relaxed atom.", "r²SCAN": 8.2, "PBEsol": 7.53, "LAK": 9.49, "PBEsol+SOC": 8.43}, {"member": "Nb (bcc)", "r²SCAN": 0.627, "PBEsol": 0.603, "LAK": 0.654}, {"member": "Ni (fcc)"}, {"member": "NiAl (CsCl type)", "note": "Few or none of the search's random starts led straight to this form, so a lower one may well exist.", "r²SCAN": 0.89, "PBEsol": 0.859, "LAK": 0.938}, {"member": "NiSi2 (fluorite)", "r²SCAN": 1.99, "PBEsol": 1.84, "LAK": 2.13}, {"member": "Pd (fcc)"}, {"member": "Pt (fcc)"}, {"member": "Rh (fcc)", "r²SCAN": 0.447, "PBEsol": 0.453, "LAK": 0.438}, {"member": "RhAl (CsCl type)", "r²SCAN": 3.81, "PBEsol": 3.61, "LAK": 4.2}, {"member": "RuAl (CsCl type)", "r²SCAN": 1.06, "PBEsol": 1.02, "LAK": 1.11}, {"member": "Ta (bcc)", "note": "The bicrystal in which it was searched was distorted even in its grains' middles, so thicker grains may have another form.", "r²SCAN": 0.816, "PBEsol": 0.756, "LAK": 0.905, "PBEsol+SOC": 0.768}, {"member": "TaC (rock salt)", "note": "In the transmission's longer slab r²SCAN leaves a force of 0.23 eV/Å on a relaxed atom.", "r²SCAN": 2.49, "PBEsol": 2.43, "LAK": 2.5, "PBEsol+SOC": 2.42}, {"member": "TiC (rock salt)", "r²SCAN": 16.7, "PBEsol": 14.2, "LAK": 17.5}, {"member": "TiN (rock salt)", "note": "In PBEsol and LDA: the program warned of lost moment. In the transmission's longer slab r²SCAN leaves a force of 0.20 eV/Å on a relaxed atom.", "r²SCAN": 0.907, "PBEsol": 0.91, "LDA": 0.919}, {"member": "V (bcc)"}, {"member": "W (bcc)", "note": "In the transmission's longer slab r²SCAN leaves a force of 0.13 eV/Å on a relaxed atom.", "r²SCAN": 1.49, "PBEsol": 1.37, "LAK": 1.8, "PBEsol+SOC": 1.56}, {"member": "ZrN (rock salt)", "note": "In the transmission's longer slab r²SCAN leaves a force of 0.23 eV/Å on a relaxed atom.", "r²SCAN": 1.12, "PBEsol": 1.11, "LAK": 1.14}]}]}